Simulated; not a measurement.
{"material": "VP on c-BN(001)", "family": "contacts to nitride semiconductors", "design": {"semiconductor": "c-BN", "face": "(001)", "contact": "VP"}, "name": "VP on c-BN(001)", "semiconductor": "c-BN", "semiconductor_face": "(001)", "contact": "VP", "contact_structure": "relaxed from COD 1539250", "contact_space_group": "P6_3/mmc", "spin": "none, so any magnetic order is left out", "terminating_element": null, "segregated_element": null, "method": "Periodic cells of alternating semiconductor and contact, each with two interfaces and its own orientation of the contact, which takes the strain. The learned potential PET-MAD chose each cell's endings and arrangement. Our DFT code then relaxed all but the semiconductor's middle in r²SCAN (PAW, 480 eV). A barrier joins r²SCAN's Fermi level to the bulk's HSE06 band edges through the electrostatic potential in that middle, with spin–orbit coupling in the valence edge. It and the interface energy are means of the cell's two interfaces. The interface energy is against the bulk semiconductor and the strained contact, whose strain energy is the learned potential's, at the chemical potentials given, which are in the middle of any range that is left free, and against the pure element for any added atoms. That with no reservoir has each cell at the potentials that favour it least, of those that the two crystals allow. A relaxation has settled once its forces are under 0.12 eV/Å and the next step promises under 0.03 eV, or once they are under 0.35 eV/Å and two steps have gained under 0.03 eV.", "check_against_measurements": {"summary": "This method failed its comparison with measurements on such contacts. Against published electron barriers of 13 contacts on GaN and AlN, it was 1.16 eV off (root mean square), though studies of n-type and p-type layers differ by more than that among themselves. Within one study, the difference between two contacts was 1.00 eV off, which is worse than the 0.42 eV of predicting none. AlGaN₂, BN, most compounds and interface energies are unchecked. That comparison came before the search was made to favour stoichiometric faces, and a rerun of most of its cases was still worse than predicting none. The calculated gaps of GaN and AlN are 3.15 and 5.61 eV, against a measured 3.43 (Liu et al., MRS Proceedings) and 6.02 (Physical Review B 82, 075208, 2010). So these values are this method's, and aren't known to be a real contact's.", "properties": {}}, "notes": ["with one cell, the barrier is that of the arrangement found, and another search could give a different one", "every interface is clean and at 0 K; the search lets the outer 3 to 4 Å of each crystal mix, which for a reactive metal can take up most or all of the contact, as that may be only 11 Å thick", "the search is short and can miss the lowest arrangement, and the barriers have no image lowering or band bending", "the k-mesh is shifted to leave out the zone's centre, so states at a band's very edge aren't sampled; a negative barrier means that the Fermi level lies in the band, and its size is rough", "VASP supplied the band edges' small steps from the k-mesh to the true extrema, and the spin–orbit shift", "in choosing the cells, any more or less N than a stoichiometric face has was priced at whichever end of the semiconductor's range of chemical potentials favours it least"], "electron_barrier_eV": 2.58, "hole_barrier_eV": 3.2, "hse06_band_gap_eV": 5.78, "interface_energy_J_per_m2": 4.16, "interface_energy_with_no_reservoir_J_per_m2": 5.34, "values_are": "means over the cells", "cells_without_a_result": 0, "barrier_standard_error_eV": 0.27, "barrier_standard_error_is": "from the 0.27 eV by which such a contact's cells usually scatter", "chemical_potentials_against_the_elements_eV": {"B": -1.32, "N": -1.32, "V": -0.89, "P": -0.89}, "cells": [{"contact_face": "(0001)", "contact_strains_percent": [-2.6, -6.3], "area_angstrom2": 39.2, "formula": "B54N55P25V30", "electron_barrier_eV": 2.58, "hole_barrier_eV": 3.2, "interface_energy_J_per_m2": 4.16, "rough_electron_barriers_at_the_semiconductors_upper_and_lower_faces_from_the_field_in_its_middle_eV": [2.45, 2.71], "k_mesh": [6, 4, 1], "largest_force_eV_per_angstrom": 0.283, "relaxation_settled": true, "thickest_mixed_layer_angstrom": 0.0, "contact_atoms": 55, "contact_atoms_over_3.6_angstrom_from_the_semiconductors": 36, "structure_from_the_learned_potential": {"lattice_angstrom": [[-5.11, 0.0, 0.0], [-2.555, -7.665, 0.0], [-2.866, -1.336, 34.893]], "species": ["V", "V", "V", "V", "V", "P", "P", "P", "P", "P", "V", "V", "V", "V", "V", "N", "N", "N", "B", "B", "B", "B", "B", "B", "N", "N", "N", "N", "N", "N", "B", "B", "B", "B", "B", "B", "N", "N", "N", "N", "N", "N", "B", "B", "B", "B", "B", "B", "N", "N", "N", "N", "N", "N", "B", "B", "B", "B", "B", "B", "N", "N", "N", "N", "N", "N", "B", "B", "B", "B", "B", "B", "N", "N", "N", "N", "N", "N", "B", "B", "B", "B", "B", "B", "N", "N", "N", "N", "N", "N", "B", "B", "B", "B", "B", "B", "N", "N", "N", "N", "N", "N", "B", "B", "B", "B", "B", "B", "N", "N", "N", "N", "N", "N", "B", "B", "B", "B", "B", "B", "N", "N", "N", "N", "V", "V", "V", "V", "V", "P", "P", "P", "P", "P", "V", "V", "V", "V", "V", "P", "P", "P", "P", "P", "V", "V", "V", "V", "V", "P", "P", "P", "P", "P", "V", "V", "V", "V", "V", "P", "P", "P", "P", "P"], "cartesian_positions_angstrom": [[-3.056, -2.561, -12.56], [-0.524, -1.019, -12.522], [-5.622, -7.14, -12.519], [-5.634, -4.102, -12.521], [-3.066, -5.644, -12.517], [-4.75, -2.56, -10.987], [-7.329, -7.176, -10.898], [-4.772, -5.611, -10.894], [-2.29, -1.012, -10.897], [-2.291, -4.108, -10.894], [-0.569, -1.121, -9.384], [-5.68, -3.998, -9.386], [-3.061, -2.558, -9.356], [-5.636, -7.035, -9.258], [-3.074, -5.758, -9.255], [-1.319, -2.559, -8.142], [-3.856, -7.47, -8.097], [-6.407, -5.31, -8.1], [-5.215, -2.553, -7.244], [-2.492, -2.551, -7.194], [-5.254, -5.157, -7.168], [-2.696, -7.621, -7.169], [-2.462, -5.146, -7.161], [-5.019, -7.627, -7.158], [-5.106, -3.839, -6.363], [-5.105, -1.272, -6.362], [-2.561, -3.838, -6.332], [-2.561, -1.266, -6.329], [-2.543, -6.392, -6.274], [-5.096, -6.382, -6.268], [-3.835, -1.275, -5.419], [-3.835, -3.832, -5.418], [-1.285, -3.833, -5.392], [-1.283, -1.278, -5.391], [-6.384, -6.399, -5.365], [-3.826, -6.381, -5.36], [-3.838, -2.555, -4.534], [-1.277, -2.558, -4.524], [-3.833, -0.012, -4.508], [-3.832, -5.099, -4.508], [-1.278, -0.007, -4.503], [-6.386, -5.107, -4.509], [-5.108, -5.105, -3.595], [-5.106, -2.555, -3.61], [-2.555, -5.105, -3.596], [-2.561, -2.555, -3.612], [-2.558, -0.004, -3.596], [0.003, -0.003, -3.596], [-5.11, -3.832, -2.71], [-5.11, -1.278, -2.71], [-2.555, -3.832, -2.71], [-2.555, -1.278, -2.71], [-5.11, -6.387, -2.71], [-2.555, -6.387, -2.71], [-3.832, -6.387, -1.807], [-3.832, -3.832, -1.807], [-6.387, -6.387, -1.807], [-1.278, -3.832, -1.807], [-1.278, -1.278, -1.807], [-3.832, -1.278, -1.807], [-3.832, -5.11, -0.903], [-3.832, -2.555, -0.903], [-6.387, -5.11, -0.903], [-1.278, -2.555, -0.903], [-1.278, 0.0, -0.903], [-3.832, 0.0, -0.903], [0.0, 0.0, 0.0], [-2.555, -5.11, 0.0], [-2.555, 0.0, 0.0], [-5.11, -5.11, 0.0], [-5.11, -2.555, 0.0], [-2.555, -2.555, 0.0], [-2.555, -6.387, 0.903], [-2.555, -3.832, 0.903], [-5.11, -6.387, 0.903], [-5.11, -3.832, 0.903], [-5.11, -1.278, 0.903], [-2.555, -1.278, 0.903], [-3.832, -1.278, 1.807], [-6.387, -6.387, 1.807], [-1.278, -1.278, 1.807], [-3.832, -6.387, 1.807], [-3.832, -3.832, 1.807], [-1.278, -3.832, 1.807], [-3.832, 0.0, 2.71], [-6.387, -5.11, 2.71], [-1.278, 0.0, 2.71], [-3.832, -5.11, 2.71], [-3.832, -2.555, 2.71], [-1.278, -2.555, 2.71], [-2.551, -2.554, 3.599], [-2.557, -0.002, 3.593], [-5.112, -2.561, 3.595], [0.003, 0.003, 3.598], [-2.551, -5.099, 3.603], [-5.112, -5.107, 3.593], [-2.56, -1.288, 4.498], [-5.114, -6.385, 4.496], [-5.117, -1.287, 4.506], [-2.554, -6.382, 4.505], [-5.105, -3.83, 4.52], [-2.547, -3.814, 4.535], [-3.832, -1.3, 5.378], [-3.835, -6.385, 5.372], [-1.29, -1.287, 5.38], [-6.388, -6.394, 5.381], [-6.369, -3.813, 5.422], [-3.834, -3.812, 5.424], [-3.829, -0.018, 6.278], [-3.865, -7.646, 6.275], [-3.822, -5.111, 6.316], [-6.375, -5.118, 6.323], [-1.26, -2.528, 6.364], [-3.842, -2.527, 6.372], [-2.568, -0.248, 7.049], [-5.094, -5.169, 7.091], [-5.134, -0.084, 7.179], [-2.542, -2.601, 7.242], [-2.537, -5.151, 7.271], [-5.122, -2.184, 7.294], [-2.504, -1.166, 8.136], [-2.489, -6.576, 8.137], [-2.484, -3.871, 8.166], [-5.05, -5.419, 8.447], [-0.762, -0.87, 9.31], [-5.97, -6.913, 9.449], [-3.369, -2.422, 9.492], [-5.933, -3.911, 9.49], [-3.396, -5.386, 9.539], [-5.112, -2.348, 11.001], [-2.525, -0.832, 11.007], [-2.563, -6.99, 11.041], [-2.527, -3.884, 11.108], [-5.14, -5.432, 11.107], [-0.827, -0.836, 12.667], [-3.387, -2.341, 12.676], [-5.944, -6.997, 12.681], [-3.379, -5.444, 12.688], [-5.924, -3.867, 12.698], [-4.215, -6.97, 14.287], [-6.76, -5.432, 14.284], [-4.202, -3.894, 14.289], [-1.662, -2.357, 14.293], [-4.22, -0.833, 14.296], [-0.828, -0.83, 15.91], [-5.936, -6.963, 15.908], [-3.378, -5.432, 15.903], [-5.933, -3.896, 15.905], [-3.382, -2.363, 15.909], [-2.549, -6.961, 17.518], [-5.103, -5.429, 17.518], [-2.547, -3.898, 17.519], [-5.105, -2.366, 17.521], [-2.55, -0.83, 17.52], [-0.827, -0.828, 19.134], [-5.937, -6.963, 19.134], [-3.381, -5.432, 19.132], [-5.935, -3.898, 19.136], [-3.381, -2.362, 19.133], [-4.215, -6.962, 20.75], [-6.771, -5.438, 20.754], [-4.2, -3.897, 20.745], [-1.66, -2.356, 20.753], [-4.215, -0.831, 20.749]]}, "structure_relaxed_in_r2scan": {"lattice_angstrom": [[-5.11, 0.0, 0.0], [-2.555, -7.665, 0.0], [-2.806, -1.352, 34.832]], "species": ["V", "V", "V", "V", "V", "P", "P", "P", "P", "P", "V", "V", "V", "V", "V", "N", "N", "N", "B", "B", "B", "B", "B", "B", "N", "N", "N", "N", "N", "N", "B", "B", "B", "B", "B", "B", "N", "N", "N", "N", "N", "N", "B", "B", "B", "B", "B", "B", "N", "N", "N", "N", "N", "N", "B", "B", "B", "B", "B", "B", "N", "N", "N", "N", "N", "N", "B", "B", "B", "B", "B", "B", "N", "N", "N", "N", "N", "N", "B", "B", "B", "B", "B", "B", "N", "N", "N", "N", "N", "N", "B", "B", "B", "B", "B", "B", "N", "N", "N", "N", "N", "N", "B", "B", "B", "B", "B", "B", "N", "N", "N", "N", "N", "N", "B", "B", "B", "B", "B", "B", "N", "N", "N", "N", "V", "V", "V", "V", "V", "P", "P", "P", "P", "P", "V", "V", "V", "V", "V", "P", "P", "P", "P", "P", "V", "V", "V", "V", "V", "P", "P", "P", "P", "P", "V", "V", "V", "V", "V", "P", "P", "P", "P", "P"], "cartesian_positions_angstrom": [[-3.135, -2.56, -12.561], [-0.576, -1.02, -12.532], [-5.679, -7.136, -12.538], [-5.687, -4.093, -12.531], [-3.122, -5.645, -12.538], [-4.82, -2.558, -10.982], [-7.384, -7.174, -10.926], [-4.824, -5.611, -10.923], [-2.378, -1.002, -10.913], [-2.371, -4.114, -10.914], [-0.68, -1.102, -9.419], [-5.78, -4.015, -9.417], [-3.081, -2.56, -9.358], [-5.689, -6.966, -9.239], [-3.12, -5.82, -9.237], [-1.35, -2.557, -8.151], [-3.878, -7.452, -8.098], [-6.433, -5.325, -8.097], [-5.156, -2.56, -7.295], [-2.533, -2.556, -7.199], [-5.198, -5.155, -7.203], [-2.64, -7.622, -7.205], [-2.506, -5.145, -7.161], [-5.061, -7.636, -7.163], [-5.11, -3.843, -6.365], [-5.114, -1.273, -6.369], [-2.564, -3.841, -6.33], [-2.566, -1.274, -6.326], [-2.552, -6.397, -6.27], [-5.104, -6.383, -6.274], [-3.846, -1.267, -5.441], [-3.84, -3.839, -5.441], [-1.28, -3.832, -5.424], [-1.279, -1.275, -5.424], [-6.386, -6.386, -5.389], [-3.833, -6.386, -5.386], [-3.838, -2.554, -4.533], [-1.275, -2.554, -4.526], [-3.83, 0.001, -4.508], [-3.831, -5.104, -4.508], [-1.274, -0.005, -4.505], [-6.386, -5.104, -4.508], [-5.11, -5.105, -3.611], [-5.11, -2.555, -3.619], [-2.553, -5.103, -3.61], [-2.557, -2.555, -3.621], [-2.553, -0.006, -3.609], [0.002, -0.005, -3.61], [-5.11, -3.832, -2.71], [-5.11, -1.278, -2.71], [-2.555, -3.832, -2.71], [-2.555, -1.278, -2.71], [-5.11, -6.387, -2.71], [-2.555, -6.387, -2.71], [-3.832, -6.387, -1.807], [-3.832, -3.832, -1.807], [-6.387, -6.387, -1.807], [-1.278, -3.832, -1.807], [-1.278, -1.278, -1.807], [-3.832, -1.278, -1.807], [-3.832, -5.11, -0.903], [-3.832, -2.555, -0.903], [-6.387, -5.11, -0.903], [-1.278, -2.555, -0.903], [-1.278, 0.0, -0.903], [-3.832, 0.0, -0.903], [0.0, 0.0, 0.0], [-2.555, -5.11, 0.0], [-2.555, 0.0, 0.0], [-5.11, -5.11, 0.0], [-5.11, -2.555, 0.0], [-2.555, -2.555, 0.0], [-2.555, -6.387, 0.903], [-2.555, -3.832, 0.903], [-5.11, -6.387, 0.903], [-5.11, -3.832, 0.903], [-5.11, -1.278, 0.903], [-2.555, -1.278, 0.903], [-3.832, -1.278, 1.807], [-6.387, -6.387, 1.807], [-1.278, -1.278, 1.807], [-3.832, -6.387, 1.807], [-3.832, -3.832, 1.807], [-1.278, -3.832, 1.807], [-3.832, 0.0, 2.71], [-6.387, -5.11, 2.71], [-1.278, 0.0, 2.71], [-3.832, -5.11, 2.71], [-3.832, -2.555, 2.71], [-1.278, -2.555, 2.71], [-2.554, -2.556, 3.609], [-2.555, -0.002, 3.604], [-5.11, -2.561, 3.613], [-0.002, -0.009, 3.606], [-2.554, -5.102, 3.623], [-5.111, -5.104, 3.616], [-2.567, -1.287, 4.501], [-5.114, -6.388, 4.506], [-5.113, -1.286, 4.514], [-2.559, -6.394, 4.508], [-5.106, -3.827, 4.531], [-2.553, -3.813, 4.537], [-3.837, -1.312, 5.405], [-3.838, -6.39, 5.403], [-1.289, -1.292, 5.394], [-6.391, -6.392, 5.404], [-6.376, -3.82, 5.443], [-3.835, -3.819, 5.452], [-3.833, -0.025, 6.289], [-3.854, -7.658, 6.296], [-3.821, -5.115, 6.328], [-6.376, -5.123, 6.324], [-1.264, -2.53, 6.354], [-3.834, -2.536, 6.378], [-2.567, -0.246, 7.069], [-5.099, -5.136, 7.121], [-5.127, -0.077, 7.205], [-2.53, -2.597, 7.259], [-2.53, -5.158, 7.292], [-5.126, -2.275, 7.322], [-2.49, -1.163, 8.146], [-2.488, -6.566, 8.139], [-2.476, -3.869, 8.17], [-5.058, -5.486, 8.454], [-0.784, -0.872, 9.336], [-5.991, -6.913, 9.478], [-3.356, -2.429, 9.494], [-5.932, -3.943, 9.453], [-3.411, -5.403, 9.546], [-5.119, -2.363, 10.97], [-2.526, -0.834, 11.024], [-2.587, -7.009, 11.044], [-2.528, -3.903, 11.096], [-5.14, -5.444, 11.101], [-0.831, -0.855, 12.661], [-3.388, -2.362, 12.641], [-5.952, -6.996, 12.67], [-3.384, -5.45, 12.669], [-5.929, -3.886, 12.675], [-4.219, -6.983, 14.262], [-6.768, -5.443, 14.26], [-4.209, -3.902, 14.268], [-1.668, -2.372, 14.268], [-4.218, -0.848, 14.275], [-0.831, -0.842, 15.874], [-5.939, -6.978, 15.875], [-3.387, -5.443, 15.869], [-5.938, -3.91, 15.868], [-3.386, -2.378, 15.877], [-2.555, -6.975, 17.473], [-5.111, -5.442, 17.475], [-2.552, -3.911, 17.475], [-5.114, -2.378, 17.476], [-2.556, -0.845, 17.476], [-0.834, -0.84, 19.081], [-5.942, -6.98, 19.083], [-3.386, -5.444, 19.077], [-5.94, -3.912, 19.082], [-3.389, -2.379, 19.077], [-4.215, -6.974, 20.681], [-6.776, -5.452, 20.689], [-4.21, -3.911, 20.689], [-1.666, -2.369, 20.69], [-4.216, -0.845, 20.683]]}}], "notes_on_the_results": {"notes": ["the search could add or remove atoms at the chemical potentials given, as if from a reservoir, and the interface energy includes what that gained; had the two crystals been their only source, with pure elements left over, the same cells would give 5.34 J/m², or less if those elements reacted in turn"]}, "run_times": ["structure search with the learned potential PET-MAD (164 atoms): 571 s on 16 vCPUs (Intel Xeon).", "r²SCAN relaxation in our DFT code (164 atoms): 380 s on 16 vCPUs (AMD EPYC).", "r²SCAN single point in our DFT code (164 atoms): 1,173 s on 16 vCPUs (Intel Xeon)."]}